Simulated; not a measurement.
{"material": "Au(001) on YOF(0001) (rhombohedral oxyfluoride structure)", "family": "metal films on oxides and halides", "design": {"metal": "Au(001)", "substrate": "YOF(0001)"}, "interface": "Au(001) on YOF(0001) (rhombohedral oxyfluoride structure)", "metal_structure": "fcc", "model": "A clean film on a clean face, at 0 K. It is strained to a common cell with at least six of its atoms to a layer, and never to a smaller one or a multiple of that, even where the two lattices match, so it usually meets the face at many different sites. The work of adhesion is the work to part them, or twice the metal's surface energy if that is less. The contact angle follows from it by the Young–Dupré equation.", "method": "r²SCAN+rVV10 with PAW at 450 eV, in the DFT code. The learned potential PET-MAD searched for the face's reconstruction and the film's placing, and DFT relaxed the lowest that it found, with the ceramic's lower half held and the film's outer layers rigid. There is no dipole correction. Each material's crystal and surface energy, and an insulator's band edges, were calculated once beforehand, and aren't among this design's timed runs.", "check_against_measurements": {"summary": "The work of adhesion was compared with published wetting, mostly read at second hand (Harding 1970, Ogino 1973, Li 1992, Gladkikh 2015, and others). Nearly all is of liquid drops, whose works were divided by 0.78, the median ratio of the liquids' measured tensions to the calculated surface energies. On 46 pairs, changes were 0.73 J/m² off, against 0.84 for predicting none, but changes of substrate alone were no better than predicting none, and Fe, Co and Ni on silica came out about 1 J/m² too low. So the least change is supported only for a change of metal. A single contact angle, fitted to all pairs, does better, at 0.60. Pairs that reacted in the laboratory were left out, though some are allowed here, such as Ti on MgO. The angle was not scored, and the height and the barrier are unchecked. Three pairs that were found later, on Y₂O₃ and BaTiO₃, were missed by 0.4 to 0.6 J/m², and leave those figures nearly as they are. Only 16 of the listed crystals were compared, so the rest are unchecked, as are films of Sb, Bi and compounds.", "properties": {"work of adhesion": {"bar": "missed, with an error in a change of 0.73 J/m² where at most 0.45 was allowed, and 73% of signs right where 80% were needed", "least_change_taken_as_resolved": "0.8 J/m²"}}, "failed": {"a work of adhesion's change between two substrates": "an error in a change of 0.68 J/m², against a bar of 0.45 and 0.60 for predicting no change"}}, "work_of_adhesion_J_per_m2": 0.46, "work_to_part_J_per_m2": 0.46, "work_to_part_before_sides_relax_J_per_m2": 0.47, "work_to_part_by_PET_MAD_J_per_m2": 0.17, "given_back_as_sides_relax_J_per_m2": {"film": 0.0, "ceramic": 0.0}, "contact_angle_degrees": 132, "metal_surface_energy_J_per_m2": 1.39, "ceramic_surface_energy_mean_of_both_faces_J_per_m2": 0.68, "first_layer_above_highest_ceramic_atom_angstrom": 2.68, "first_layer_to_nearest_ceramic_atom": {"Au–F": {"least_angstrom": 2.73, "mean_angstrom": 3.05, "film_atoms": 12, "film_atoms_near_the_least": 6, "near_means_within_angstrom": 0.35}, "Au–Y": {"least_angstrom": 3.73, "mean_angstrom": 3.97, "film_atoms": 12, "film_atoms_near_the_least": 9, "near_means_within_angstrom": 0.35}, "Au–O": {"least_angstrom": 4.33, "mean_angstrom": 4.52, "film_atoms": 12, "film_atoms_near_the_least": 10, "near_means_within_angstrom": 0.35}}, "in_the_top_angstrom_of_a_cell_of_the_bare_face": "1 F", "area_angstrom2": 99.3, "film_principal_strains": [0.0396, -0.053], "angle_as_laid_between_film_shortest_in_plane_bond_and_face_shortest_repeat_degrees": 5.2, "k_mesh": [4, 2, 1], "electron_barrier_with_HSE06_edges_eV": 3.99, "ceramic_HSE06_gap_on_its_mesh_eV": 6.66, "barrier_range_over_the_middle_atoms_eV": 0.1, "barrier_definition": "The bulk's HSE06 conduction edge, lined up on the electrostatic potential at the slab's middle atoms, less the slab's r²SCAN+rVV10 Fermi level. The range is the span of those atoms' line-ups. That span is between single sites of a thin, relaxed slab, and isn't the mean's error. In 173 test designs the innermost atoms alone moved the mean by at most about 0.25 eV.", "bulk_HSE06_and_r2SCAN_edges_seconds_on_16_CPUs": 13, "crystals": ["YOF is indexed in R-3m, with a = 3.786 Å, c = 18.834 Å, as DFT relaxed it. It started from the Crystallography Open Database's entry 2106385, which PET-MAD relaxed first."], "structure_relaxed_by_PET_MAD": {"cell_angstrom": [[5.679, 3.279, 0.0], [-7.572, 13.115, 0.0], [0.0, 0.0, 31.179]], "elements": ["F", "F", "F", "F", "F", "F", "F", "F", "Y", "Y", "Y", "Y", "Y", "Y", "Y", "Y", "O", "O", "O", "O", "O", "O", "O", "O", "O", "O", "O", "O", "O", "O", "O", "O", "Y", "Y", "Y", "Y", "Y", "Y", "Y", "Y", "F", "F", "F", "F", "F", "F", "F", "F", "F", "F", "F", "F", "F", "F", "F", "F", "Y", "Y", "Y", "Y", "Y", "Y", "Y", "Y", "O", "O", "O", "O", "O", "O", "O", "O", "O", "O", "O", "O", "O", "O", "O", "O", "Y", "Y", "Y", "Y", "Y", "Y", "Y", "Y", "F", "F", "F", "F", "F", "F", "F", "F", "Au", "Au", "Au", "Au", "Au", "Au", "Au", "Au", "Au", "Au", "Au", "Au", "Au", "Au", "Au", "Au", "Au", "Au", "Au", "Au", "Au", "Au", "Au", "Au", "Au", "Au", "Au", "Au", "Au", "Au", "Au", "Au", "Au", "Au", "Au", "Au", "Au", "Au", "Au", "Au", "Au", "Au", "Au", "Au", "Au", "Au", "Au", "Au"], "positions_angstrom": [[-0.001, 13.114, 5.5], [-3.787, 13.114, 5.5], [1.892, 9.835, 5.5], [-1.894, 9.835, 5.5], [3.785, 6.556, 5.5], [-0.001, 6.556, 5.5], [-1.894, 16.393, 5.5], [1.892, 3.278, 5.5], [-3.786, 10.928, 6.562], [-1.894, 14.207, 6.562], [-1.894, 7.649, 6.562], [-0.0, 10.928, 6.562], [-0.0, 4.37, 6.562], [1.892, 7.649, 6.562], [-5.68, 14.207, 6.562], [3.786, 4.37, 6.562], [-1.894, 12.021, 7.126], [-5.68, 12.021, 7.126], [-0.001, 8.742, 7.126], [-3.787, 8.742, 7.126], [1.892, 5.464, 7.126], [-1.894, 5.464, 7.126], [-3.787, 15.3, 7.126], [-0.001, 2.185, 7.126], [-3.786, 10.928, 8.813], [-1.893, 14.207, 8.813], [-1.893, 7.65, 8.813], [-0.0, 10.928, 8.813], [-0.0, 4.371, 8.813], [1.893, 7.65, 8.813], [-5.679, 14.207, 8.813], [3.786, 4.371, 8.813], [-1.893, 12.021, 9.375], [-5.679, 12.021, 9.375], [-0.0, 8.743, 9.375], [-3.786, 8.743, 9.375], [1.893, 5.464, 9.375], [-1.893, 5.464, 9.375], [-3.786, 15.3, 9.375], [-0.0, 2.185, 9.375], [-5.679, 9.836, 10.426], [-3.786, 13.115, 10.426], [-3.786, 6.558, 10.426], [-1.893, 9.836, 10.426], [-1.893, 3.279, 10.426], [-0.0, 6.558, 10.426], [0.0, 0.0, 10.426], [1.893, 3.279, 10.426], [-1.893, 12.023, 11.83], [-5.681, 12.024, 11.83], [0.001, 8.743, 11.832], [-3.785, 8.743, 11.831], [1.892, 5.465, 11.833], [-1.893, 5.464, 11.833], [3.784, 2.188, 11.83], [-0.002, 2.187, 11.831], [-0.003, 13.115, 12.872], [-3.789, 13.116, 12.872], [1.893, 9.834, 12.876], [-1.893, 9.836, 12.874], [3.784, 6.557, 12.88], [-0.001, 6.556, 12.879], [-1.896, 16.395, 12.874], [1.891, 3.28, 12.877], [-3.788, 10.928, 13.441], [-1.897, 14.208, 13.443], [-1.892, 7.651, 13.446], [0.001, 10.929, 13.444], [-0.002, 4.369, 13.451], [1.891, 7.647, 13.451], [-5.682, 14.209, 13.445], [3.784, 4.372, 13.448], [-0.005, 13.116, 15.139], [-3.791, 13.114, 15.139], [1.894, 9.836, 15.141], [-1.893, 9.84, 15.139], [3.785, 6.555, 15.151], [-0.002, 6.553, 15.147], [-1.894, 16.394, 15.143], [1.895, 3.28, 15.147], [-3.789, 10.925, 15.695], [-1.898, 14.207, 15.702], [-1.897, 7.654, 15.706], [0.001, 10.926, 15.704], [-0.002, 4.37, 15.712], [1.886, 7.654, 15.713], [-5.68, 14.21, 15.704], [3.788, 4.37, 15.711], [-1.898, 12.026, 16.764], [-5.682, 12.024, 16.771], [-0.001, 8.746, 16.758], [-3.788, 8.746, 16.753], [1.887, 5.461, 16.779], [-1.903, 5.466, 16.775], [-3.782, 15.296, 16.779], [0.009, 2.181, 16.78], [-0.008, 11.023, 19.418], [-1.737, 8.562, 19.41], [2.212, 9.404, 19.404], [-2.227, 12.651, 19.413], [1.737, 13.487, 19.428], [-2.673, 16.776, 19.423], [-4.455, 14.268, 19.427], [-0.511, 15.08, 19.419], [-4.843, 18.456, 19.416], [-6.59, 15.996, 19.427], [-7.073, 20.072, 19.401], [-3.121, 20.91, 19.419], [1.968, 11.44, 21.512], [0.237, 8.989, 21.506], [-1.493, 6.541, 21.51], [-0.246, 13.074, 21.512], [-1.977, 10.618, 21.516], [-0.717, 17.18, 21.508], [-2.455, 14.714, 21.498], [-4.189, 12.255, 21.507], [-2.912, 18.84, 21.5], [-4.65, 16.372, 21.503], [-5.118, 20.482, 21.508], [-6.849, 18.027, 21.506], [-0.0, 11.042, 23.629], [-1.736, 8.583, 23.629], [2.208, 9.403, 23.629], [-2.209, 12.682, 23.629], [1.735, 13.501, 23.629], [-2.682, 16.78, 23.629], [-4.417, 14.321, 23.629], [-0.474, 15.141, 23.629], [-4.891, 18.42, 23.629], [-6.626, 15.96, 23.629], [-7.099, 20.059, 23.629], [-3.155, 20.879, 23.629], [1.972, 11.452, 25.679], [0.236, 8.993, 25.679], [-1.499, 6.534, 25.679], [-0.237, 13.092, 25.679], [-1.972, 10.632, 25.679], [-0.71, 17.19, 25.679], [-2.445, 14.731, 25.679], [-4.181, 12.272, 25.679], [-2.919, 18.829, 25.679], [-4.654, 16.37, 25.679], [-5.127, 20.469, 25.679], [-6.862, 18.01, 25.679]]}, "structure_relaxed_by_DFT": {"cell_angstrom": [[5.679, 3.279, 0.0], [-7.572, 13.115, 0.0], [0.0, 0.0, 31.179]], "elements": ["F", "F", "F", "F", "F", "F", "F", "F", "Y", "Y", "Y", "Y", "Y", "Y", "Y", "Y", "O", "O", "O", "O", "O", "O", "O", "O", "O", "O", "O", "O", "O", "O", "O", "O", "Y", "Y", "Y", "Y", "Y", "Y", "Y", "Y", "F", "F", "F", "F", "F", "F", "F", "F", "F", "F", "F", "F", "F", "F", "F", "F", "Y", "Y", "Y", "Y", "Y", "Y", "Y", "Y", "O", "O", "O", "O", "O", "O", "O", "O", "O", "O", "O", "O", "O", "O", "O", "O", "Y", "Y", "Y", "Y", "Y", "Y", "Y", "Y", "F", "F", "F", "F", "F", "F", "F", "F", "Au", "Au", "Au", "Au", "Au", "Au", "Au", "Au", "Au", "Au", "Au", "Au", "Au", "Au", "Au", "Au", "Au", "Au", "Au", "Au", "Au", "Au", "Au", "Au", "Au", "Au", "Au", "Au", "Au", "Au", "Au", "Au", "Au", "Au", "Au", "Au", "Au", "Au", "Au", "Au", "Au", "Au", "Au", "Au", "Au", "Au", "Au", "Au"], "positions_angstrom": [[-0.001, 13.114, 5.5], [-3.787, 13.114, 5.5], [1.892, 9.835, 5.5], [-1.894, 9.835, 5.5], [3.785, 6.556, 5.5], [-0.001, 6.556, 5.5], [-1.894, 16.393, 5.5], [1.892, 3.278, 5.5], [-3.786, 10.928, 6.562], [-1.894, 14.207, 6.562], [-1.894, 7.649, 6.562], [-0.0, 10.928, 6.562], [-0.0, 4.37, 6.562], [1.892, 7.649, 6.562], [-5.68, 14.207, 6.562], [3.786, 4.37, 6.562], [-1.894, 12.021, 7.126], [-5.68, 12.021, 7.126], [-0.001, 8.742, 7.126], [-3.787, 8.742, 7.126], [1.892, 5.464, 7.126], [-1.894, 5.464, 7.126], [-3.787, 15.3, 7.126], [-0.001, 2.185, 7.126], [-3.786, 10.928, 8.813], [-1.893, 14.207, 8.813], [-1.893, 7.65, 8.813], [-0.0, 10.928, 8.813], [-0.0, 4.371, 8.813], [1.893, 7.65, 8.813], [-5.679, 14.207, 8.813], [3.786, 4.371, 8.813], [-1.893, 12.021, 9.375], [-5.679, 12.021, 9.375], [-0.0, 8.743, 9.375], [-3.786, 8.743, 9.375], [1.893, 5.464, 9.375], [-1.893, 5.464, 9.375], [-3.786, 15.3, 9.375], [-0.0, 2.185, 9.375], [-5.679, 9.836, 10.426], [-3.786, 13.115, 10.426], [-3.786, 6.558, 10.426], [-1.893, 9.836, 10.426], [-1.893, 3.279, 10.426], [0.0, 6.558, 10.426], [0.0, 0.0, 10.426], [1.893, 3.279, 10.426], [-1.893, 12.022, 11.803], [-5.68, 12.022, 11.802], [0.002, 8.745, 11.802], [-3.785, 8.744, 11.802], [1.893, 5.466, 11.802], [-1.892, 5.466, 11.803], [3.785, 2.186, 11.801], [-0.001, 2.187, 11.801], [-0.001, 13.114, 12.854], [-3.789, 13.114, 12.852], [1.896, 9.839, 12.855], [-1.89, 9.838, 12.855], [3.786, 6.559, 12.854], [0.001, 6.559, 12.855], [-1.895, 16.395, 12.852], [1.893, 3.281, 12.853], [-3.787, 10.928, 13.418], [-1.897, 14.208, 13.418], [-1.89, 7.654, 13.422], [0.004, 10.931, 13.421], [0.0, 4.372, 13.42], [1.894, 7.653, 13.421], [-5.681, 14.21, 13.418], [3.786, 4.373, 13.419], [-0.005, 13.118, 15.105], [-3.792, 13.113, 15.103], [1.898, 9.839, 15.105], [-1.891, 9.844, 15.106], [3.787, 6.557, 15.105], [0.003, 6.556, 15.105], [-1.894, 16.394, 15.103], [1.895, 3.281, 15.104], [-3.787, 10.926, 15.673], [-1.9, 14.208, 15.669], [-1.889, 7.656, 15.68], [0.006, 10.93, 15.68], [-0.0, 4.372, 15.675], [1.892, 7.656, 15.674], [-5.682, 14.212, 15.672], [3.787, 4.373, 15.675], [-1.902, 12.032, 16.716], [-5.687, 12.024, 16.719], [0.004, 8.743, 16.704], [-3.785, 8.75, 16.704], [1.897, 5.465, 16.715], [-1.89, 5.463, 16.713], [-3.785, 15.296, 16.714], [0.007, 2.186, 16.712], [-0.004, 11.025, 19.409], [-1.75, 8.565, 19.403], [2.196, 9.392, 19.401], [-2.208, 12.679, 19.4], [1.733, 13.494, 19.41], [-2.685, 16.782, 19.395], [-4.421, 14.316, 19.397], [-0.481, 15.136, 19.402], [-4.887, 18.418, 19.391], [-6.617, 15.966, 19.393], [-7.11, 20.051, 19.403], [-3.154, 20.869, 19.399], [1.97, 11.444, 21.461], [0.23, 8.979, 21.46], [-1.507, 6.517, 21.455], [-0.238, 13.088, 21.452], [-1.972, 10.628, 21.456], [-0.711, 17.186, 21.448], [-2.445, 14.727, 21.448], [-4.18, 12.27, 21.448], [-2.921, 18.824, 21.448], [-4.655, 16.367, 21.449], [-5.132, 20.457, 21.45], [-6.863, 18.003, 21.45], [-0.001, 11.037, 23.52], [-1.736, 8.578, 23.52], [2.208, 9.398, 23.52], [-2.209, 12.676, 23.52], [1.735, 13.496, 23.52], [-2.682, 16.775, 23.52], [-4.418, 14.316, 23.52], [-0.474, 15.136, 23.52], [-4.891, 18.414, 23.52], [-6.626, 15.955, 23.52], [-7.099, 20.054, 23.52], [-3.156, 20.873, 23.52], [1.971, 11.447, 25.57], [0.236, 8.988, 25.57], [-1.499, 6.529, 25.57], [-0.237, 13.086, 25.57], [-1.972, 10.627, 25.57], [-0.71, 17.185, 25.57], [-2.446, 14.726, 25.57], [-4.181, 12.267, 25.57], [-2.919, 18.824, 25.57], [-4.654, 16.365, 25.57], [-5.128, 20.464, 25.57], [-6.863, 18.004, 25.57]]}, "run_times": ["search of a film's placings with PET-MAD (144 atoms): 78 s on 16 vCPUs (AMD EPYC).", "r²SCAN+rVV10 relaxation of a slab, 5 runs (48 to 144 atoms): 53 to 654 s each on 16 vCPUs (AMD EPYC, Intel Xeon).", "r²SCAN+rVV10 levels of a slab (144 atoms): 159 s on 16 vCPUs (Intel Xeon)."]}